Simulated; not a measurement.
{"step": "SiI2OH* → SiIOH* + I*", "face": "Mo₅Si₃(110)", "about": "Part of a network of reactions for the thermal atomic layer deposition of Mo5Si3 on itself. The slab was cut from the crystal at rev-vdW-DF2's lattice (a = 9.661, c = 4.905 Å), and is 6.8 Å thick, with its lowest 39% of atoms held and Si outermost. In rev-vdW-DF2 it had the lowest surface energy of 18 endings of 3 low-index faces that aren't polar, each in its smallest cell, at chemical potentials midway between those of the film's equilibria with its two neighbouring solids. In rev-vdW-DF2's tests of this slab with Cl, CO and an adatom, a finer k-mesh than the energies' moved an energy of adsorption by up to 0.01 eV (0.7%), a wider cell (where the site was the same) by 0.010 eV (0.5%), and more held layers by 0.11 eV (5.8%), where the percentages are of those energies' mean size.", "method": "Plane-wave PAW DFT in our DFT code. rev-vdW-DF2 made the structures and vibrations, from starts that learned potentials proposed, and r²SCAN+rVV10, optB88-vdW and RPBE are single points on those structures. optB88-vdW is close kin to rev-vdW-DF2, so their agreement shows little, and RPBE has no dispersion, so it binds large fragments too weakly. A star marks what is adsorbed. Each fragment is alone in its cell on a clean face, where a film that grows is crowded and rough. Energies are electronic, with no zero-point energy unless they say so. The slab is Mo30Si24, with its lowest 21 atoms held, in a cell of 1.01 nm² by 22.5 Å, with a dipole correction. Its k-mesh is 2×2 shifted for structures and 3×3 for energies, which are extrapolated from a Gaussian smearing of 0.2 eV. Each energy had a search for lower electronic states. rev-vdW-DF2's also tested for a magnet, and the other methods have spin only where it found one. Wavenumbers are with the slab held still, so by the reduced mass the stretch of a bond to one of its atoms is too low, by up to about half where that atom is much the lighter. Reactants and products are each at their lowest found, and apart, from runs that aren't among those timed here. Atoms count as bonded within 1.22 times the sum of their covalent radii plus 0.1 Å, and hollows of different stacking aren't told apart.", "search": "The learned potential PET-MAD began 18 scans and 40 guesses with the bonds half made, and refined the lowest, which it also tried at 24 other places. Another learned potential climbed from 32 copies of the lowest tops. DFT tried 3 of the lowest paths, and a lower one may exist. Moves between sites and conformers are taken to be faster than the step. One calculator jumped between all these structures, which is the likely cause of any warning on its trajectory's energy.", "known_errors": ["Against 15 barriers of small molecules on Ru, Rh, Ir and NiAl, derived from measurements (three are those of functionals that match molecular beams, one of them RPBE), the mean absolute error was 0.41 eV (46% of the mean size) in rev-vdW-DF2, 0.50 (55%) in r²SCAN+rVV10, 0.35 (39%) in optB88-vdW and 0.16 (18%) in RPBE. On average rev-vdW-DF2 put the 7 from the gas 0.56 eV (77%) too low, the 5 splittings on the surface 0.29 eV (31%) too low and the 3 recombinations 0.28 eV (22%) too high. In rev-vdW-DF2, 29 differences between them of over 0.2 eV (0.87 on average) were 58% off, and 86% had the right sign. So rev-vdW-DF2 missed our pass mark (0.2 eV and 25%, with differences under 50% off and 85% right in sign). RPBE met it. Trends between faces are barely tested. No measured case had a halogen, a precursor or a large ligand, or was on Mo or a silicide.", "A random 162 steps were searched again on PET-MAD alone, about three times as hard and from another seed. In rev-vdW-DF2 its top was over 0.1 eV lower (about 14% of a typical barrier) in 24, and that much higher in 11. Only 10 of the lower ones were converged saddles that lead to the products, and those were at most 0.5 eV lower.", "As a test of the program alone, VASP made r²SCAN+rVV10 single points on the same structures for 1099 steps of smaller fragments without spin. Its barriers differed from our DFT code's by a mean 0.004 eV (0.6% of their mean size), and by at most 0.03."], "outcome": "The top is a saddle that was converged on DFT's forces, with a negative curvature along its mode. DFT relaxations from its two sides gave the structures before and after it. Those could stop at 0.05 eV/Å, so either may be a shelf and no true minimum.", "top_above_the_reactants_eV": {"rev-vdW-DF2": 0.29, "r²SCAN+rVV10": 0.33, "optB88-vdW": 0.32, "RPBE": 0.34, "range": "0.05 eV, 16% of their mean size (0.04 eV without RPBE)"}, "reaction_energy_eV": {"rev-vdW-DF2": -0.88, "r²SCAN+rVV10": -0.91, "optB88-vdW": -0.86, "RPBE": -0.91, "range": "0.05 eV, 6% of their mean size (0.05 eV without RPBE)", "signs": "agree"}, "rates": {"about": "By transition-state theory, at kT/h over the highest in free energy of the top and the two sides, with no tunnelling, diffusion or count of equivalent paths. Where two fragments meet, a constant is per site, and is to be multiplied by both coverages. The adsorbate's atoms vibrate harmonically on a rigid slab, with imaginary modes and those under 50 cm⁻¹ raised to that, which understates the entropy of what is loosely bound.", "°C": [200, 300, 400], "forward": {"rev-vdW-DF2_zero_point_change_to_the_top_eV": -0.02, "rev-vdW-DF2_prefactor_over_the_top_at_300_°C_per_s": "2.4e+12", "log10_rate_constant_per_s": {"rev-vdW-DF2": [9.4, 9.9, 10.3], "r²SCAN+rVV10": [9.0, 9.6, 10.0], "optB88-vdW": [9.1, 9.7, 10.1], "RPBE": [8.9, 9.5, 9.9], "range": [0.5, 0.4, 0.4], "range_without_RPBE": [0.4, 0.3, 0.3]}}, "backward": {"rev-vdW-DF2_zero_point_change_to_the_top_eV": 0.0, "rev-vdW-DF2_prefactor_over_the_top_at_300_°C_per_s": "9.4e+11", "log10_rate_constant_per_s": {"rev-vdW-DF2": [-0.6, 1.6, 3.1], "r²SCAN+rVV10": [-1.2, 1.1, 2.7], "optB88-vdW": [-0.5, 1.6, 3.2], "RPBE": [-1.4, 1.0, 2.6], "range": [0.9, 0.6, 0.6], "range_without_RPBE": [0.7, 0.5, 0.5]}}}, "in_rev-vdW-DF2": {"apart": {"SiI2OH*": "O to 1 Mo; Si to 2 Mo", "I*": "I to 2 Mo", "SiIOH*": "Si to 2 Mo"}, "along_the_path": {"before": {"eV_against_the_top_on_the_structures_mesh": -0.28, "parting_Si3–I5_Å": 2.52, "bonded": "O to 1 Mo; Si to 2 Mo"}, "top": {"eV_against_the_top_on_the_structures_mesh": 0.0, "parting_Si3–I5_Å": 2.77, "bonded": "O to 1 Mo; Si to 2 Mo; I to 1 Mo"}, "after": {"eV_against_the_top_on_the_structures_mesh": -0.71, "parting_Si3–I5_Å": 4.37, "bonded": "O to 1 Mo; Si to 2 Mo and 1 Si; I to 2 Mo"}}, "at_the_top": {"bonds_to_the_slab_Å": {"O1–Mo(s)": [2.31], "Si3–Mo(s)": [2.45, 3.11], "I5–Mo(s)": [3.36]}, "own_bonds_Å": {"O1–H2": 0.98, "O1–Si3": 1.71, "Si3–I4": 2.5, "Si3–I5": 2.77}, "bader_charge_e": -0.36, "bader_charges_e": {"O1": -1.39, "H2": 0.58, "Si3": 1.28, "I4": -0.46, "I5": -0.37}, "work_function_eV": {"clean": 4.92, "with_it": 4.83}, "d_band_centre_of_the_bonded_atoms_when_clean_eV": -0.32, "largest_move_of_a_slab_atom_Å": 0.17, "wavenumbers_cm-1": "29i 32 36 50 72 93 158 189 228 293 346 393 712 839 3559", "structure_Å": "O1 0.00 0.00 1.41; H2 0.21 0.73 2.03; Si3 -1.46 -0.89 1.36; I4 -1.55 -2.05 3.57; I5 -3.27 1.13 1.95; Mo(s) 0.43 0.20 -0.85; Mo(s) -1.50 -1.82 -0.90; Mo(s) -4.95 1.52 -0.93"}}, "run_times": ["a search for a fragment's poses with the learned potential PET-MAD (59 atoms): 263 s on 16 vCPUs (AMD EPYC).", "a search for a step's saddles with the learned potential PET-MAD (59 atoms): 630 s on 16 vCPUs (Intel Xeon).", "rev-vdW-DF2 search for a saddle and its ends in our DFT code, with the learned potential PET-MAD choosing the steps (59 atoms): 870 s on 16 vCPUs (Intel Xeon).", "rev-vdW-DF2 relaxation of a slab in our DFT code (54 atoms): 20 s on 16 vCPUs (AMD EPYC).", "rev-vdW-DF2 single point on a slab in our DFT code, with a search for lower electronic states, 3 runs (54 to 59 atoms): 14 to 483 s each on 16 vCPUs (AMD EPYC, Intel Xeon).", "r²SCAN+rVV10 single point on a slab in our DFT code, with a search for lower electronic states, 2 runs (54 to 59 atoms): 105 to 137 s each on 16 vCPUs (AMD EPYC, Intel Xeon).", "optB88-vdW single point on a slab in our DFT code, with a search for lower electronic states, 2 runs (54 to 59 atoms): 19 to 52 s each on 16 vCPUs (AMD EPYC).", "RPBE single point on a slab in our DFT code, with a search for lower electronic states, 2 runs (54 to 59 atoms): 16 to 27 s each on 16 vCPUs (AMD EPYC).", "searches for saddles and their ends with a learned potential, and not DFT (59 atoms): 27 s on one shared H100.", "rev-vdW-DF2 force constants of an adsorbate by finite differences in our DFT code (59 atoms): 601 s on 16 vCPUs (Intel Xeon)."]}